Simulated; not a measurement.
{"formula": "NaLiY2Te4", "space_group": "P2/m", "property": "spin–orbit splittings at the band edges", "method": {"name": "r²SCAN with spin–orbit coupling", "program": "dft", "known_error": "In our tests on 11 semiconductors with no atom heavier than tellurium, r²SCAN's split-off energies were typically 5% under the measured ones (in Carrier and Wei, arXiv:cond-mat/0403409), while its gaps are usually too narrow, and its spin splittings have had only one test against measurement (Sakano et al., arXiv:1205.3005)."}, "notes": ["The bands, and so the gap, were made self-consistent with spin–orbit coupling, with no atom moved.", "The crystal has an inversion, which with time reversal keeps every level twofold, so no band's spins are split.", "Coordinates of k are in the reciprocal axes of the conventional cell.", "The remaining notes are on the crystal's structure and ground state.", "The gap in r²SCAN+rVV10 is typically 20 to 30% too narrow, by our tests.", "With spin–orbit coupling a gap in r²SCAN+rVV10 is usually too narrow, so it needn't be nearer the real one than the gap without."], "values": {"r²SCAN_gap_without_the_coupling_eV": 1.42, "r²SCAN_gap_with_the_coupling_eV": 1.13, "valence_top_at": "Γ", "conduction_bottom_at": "zone-boundary point k = (0.5, 0.5, −0.5)", "valence_split_off_energy_eV": 0.91, "valence_spin_splitting_meV": 0, "valence_spin_splitting_coefficient_α_eV_Å": 0, "conduction_spin_splitting_meV": 0, "conduction_spin_splitting_coefficient_α_eV_Å": 0}, "structure": {"cell": {"a": 7.563, "b": 4.369, "c": 7.652, "beta": 109.25}, "sites": [["Na", "1a", 0, 0, 0], ["Li", "1e", 0.5, 0.5, 0], ["Y", "1f", 0, 0.5, 0.5], ["Y", "1g", 0.5, 0, 0.5], ["Te", "2m", 0.2522, 0, 0.7463], ["Te", "2n", 0.2556, 0.5, 0.2566]], "relaxed_in": "r²SCAN+rVV10", "starting_structure": "a calculated one from the Alexandria database"}, "ground_state": {"method": "r²SCAN+rVV10", "program": "dft", "energy_above_hull_meV_per_atom": 7, "magnetic_order": "none"}, "notes_on_the_results": {"notes": ["Without the coupling, the valence edge at Γ has three levels within 98 meV. With it, the second pair of levels there lies 68 meV lower than the first, and the third 943 meV lower. That fits one threefold level which the crystal field has split, with a split-off energy of 906 meV, though the levels' orbitals weren't examined.", "Without the coupling, the conduction edge isn't a threefold level that lies clear of the other bands, so it gets no split-off energy."]}, "run_times": {"this_property": ["r²SCAN single point, 2 runs (8 atoms): 12 s (48 k-points) and 21 s (144 k-points) on 4 vCPUs (Intel Xeon).", "r²SCAN single point with band energies, 2 runs (8 atoms, 48 k-points): 6 s (bands at 20 k-points) and 11 s (bands at 108 k-points) on 4 vCPUs (AMD EPYC).", "r²SCAN+SOC single point with band energies (8 atoms, 48 k-points, with a search for the band edges over many further k-points): 15 s on 16 vCPUs (Intel Xeon).", "Together these used 7.3 vCPU-minutes."]}}